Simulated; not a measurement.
{"material": "amorphous La₆₆Hf₂₂Ti₁₂ oxide", "family": "amorphous high-κ oxides", "design": {"base": "La", "second": "Ti", "second_percent": 12, "third": "Hf", "third_percent": 22, "fourth": null, "fourth_percent": 0, "nitrogen": 0}, "nominal_atomic_percent": {"Hf": 8.24, "La": 24.72, "O": 62.55, "Ti": 4.49}, "method": "One cell of this glass, which learned potentials quenched from the melt and DFT then relaxed. One cell's values scatter about the glass's. Springs kept the hot anions from pairing. So fast a quench leaves more disorder than a real glass has, and the composition may really crystallise or unmix. VASP then calculated the cells in r²SCAN+rVV10 at one k-point, without spin. A cell counts as relaxed if no force is over 0.15 eV/Å. A learned potential proposes how the ions follow a strain or a field, and directions in which it slides are pinned. That can leave one cell's modulus a fifth too high. The moduli are Voigt's averages, an upper bound. Neighbours are counted within 1.32 times the cation's usual distance to its three nearest anions, and their means are over the cations. The mean bond length averages each kind of bond's median. The formation energy is from the elements' crystals and molecules, whose runs had their own cutoff and k-meshes, with no correction. The electrons' responses are plain r²SCAN's. The spectrum is of independent electrons on a finer mesh, with the empty bands raised by HSE06's shift. Tauc's line is fitted where α is 30,000 to 200,000 per cm, and no gap is given where it ends well below the cells' lowest transitions. The index is at 633 nm, from ε∞ in a finite field, with that spectrum's dispersion.", "check_against_measurements": {"summary": "Against measurements on dense films and bulk glasses of oxides and oxynitrides, this method's mean error, and its root-mean-square error in a change, were: density 1% low and 5% (45 cases); Young's modulus 18% low and 21% (29 cases); index 1% high and 3% (34 cases); dielectric constant κ 3% low and 37% (76 cases); Tauc gap 13% low and 23% (31 cases, and 1 with no value). Over amorphous materials of all sorts, they were 1% high and 2% for 50 bond lengths, and 1% high and 13% for 53 coordination numbers. No formation energy or thermal conductivity was compared.", "properties": {"density": {"bar": "met", "least_change_taken_as_resolved": "12%"}, "Young's modulus": {"bar": "missed, with an error in a change of 21% (23% among films), against a bar of 11% and 64% for predicting no change", "least_change_taken_as_resolved": "26%"}, "refractive index": {"bar": "missed, with an error in a change of 4.1% among films, against a bar of 3.5% and 19% for predicting no change", "least_change_taken_as_resolved": "7%"}, "dielectric constant κ": {"bar": "missed, with an error in a change of 37% (45% among films), against a bar of 15% and 90% for predicting no change", "least_change_taken_as_resolved": "57%"}, "Tauc gap": {"bar": "missed, with an error in a change of 23%, against a bar of 9% and 39% for predicting no change", "least_change_taken_as_resolved": "26%"}, "mean bond length": {"bar": "missed, with an error in a change of 2.7% among films, against a bar of 2% and 22% for predicting no change", "least_change_taken_as_resolved": "4%"}, "mean coordination number": {"bar": "missed, with an error in a change of 13% (15% among films), against a bar of 10% and 69% for predicting no change", "least_change_taken_as_resolved": "17%"}}}, "known_limit": "In the comparison with measurements, five of nine films with much La or Zr had a calculated κ of 1.6 to 1.8 times the measured one, though two of LaLuO₃ had a third too little. So a rise in κ that comes from adding either may not be real.", "atoms_in_the_cell": {"Hf": 8, "La": 24, "O": 60, "Ti": 4}, "density_g_per_cm3": 6.596, "youngs_modulus_gpa": 93.652, "mean_coordination": 6.444, "mean_bond_length_angstrom": 2.363, "formation_energy_ev_per_atom": -3.721, "bulk_modulus_gpa": 77.338, "shear_modulus_gpa": 36.071, "failures": [], "structure_from_the_learned_potential": {"cubic_cell_side_angstrom": 11.501, "positions_angstrom": {"Hf": [[5.83, 8.979, 11.451], [7.129, 10.905, 8.965], [9.526, 9.46, 11.386], [11.02, 8.388, 5.669], [3.484, 4.027, 5.561], [1.395, 3.772, 1.045], [3.369, 10.733, 8.961], [2.343, 6.635, 7.565]], "La": [[0.671, 8.899, 9.126], [3.535, 6.002, 11.034], [5.315, 1.954, 10.433], [7.41, 0.56, 1.608], [10.913, 0.283, 7.329], [7.398, 9.551, 5.132], [5.097, 1.069, 6.233], [1.17, 1.459, 4.419], [9.233, 1.852, 10.323], [6.925, 4.702, 4.583], [4.487, 3.218, 2.323], [10.451, 4.299, 6.223], [1.809, 2.74, 8.696], [9.744, 6.731, 2.921], [1.983, 6.149, 3.488], [7.111, 4.95, 0.266], [5.29, 7.81, 8.3], [0.711, 0.579, 0.268], [4.137, 10.46, 2.627], [9.802, 3.219, 2.303], [11.059, 5.778, 10.746], [10.769, 10.249, 2.944], [8.905, 7.603, 8.173], [2.702, 9.772, 5.746]], "O": [[10.115, 7.881, 10.122], [10.113, 1.762, 5.282], [0.035, 9.703, 11.481], [3.407, 8.024, 3.524], [7.131, 0.521, 10.723], [1.663, 4.418, 10.672], [4.341, 5.638, 4.553], [9.61, 11.447, 0.407], [2.931, 5.02, 1.643], [0.825, 6.494, 8.82], [9.336, 5.531, 0.91], [9.421, 8.725, 4.444], [7.36, 0.374, 5.907], [3.187, 0.282, 4.508], [9.364, 4.759, 4.166], [8.64, 11.234, 3.617], [5.168, 3.091, 4.826], [6.279, 9.888, 1.641], [0.017, 1.275, 9.475], [1.452, 7.348, 0.17], [2.997, 8.449, 8.728], [0.283, 10.455, 5.113], [1.933, 5.266, 6.147], [1.758, 10.157, 1.989], [10.13, 6.698, 6.351], [5.196, 9.953, 9.797], [0.221, 4.852, 2.336], [7.036, 6.087, 8.148], [4.03, 7.614, 6.328], [8.145, 3.765, 6.658], [4.932, 4.009, 11.487], [7.257, 3.409, 9.642], [10.406, 9.315, 7.425], [3.874, 8.793, 0.679], [7.181, 9.231, 7.61], [9.345, 8.694, 1.62], [0.22, 7.671, 3.794], [8.952, 0.134, 8.667], [7.754, 2.318, 3.566], [3.524, 2.716, 7.049], [2.32, 2.091, 1.351], [6.415, 4.704, 2.391], [11.333, 1.056, 2.62], [0.558, 2.482, 6.804], [7.687, 9.31, 10.428], [11.144, 2.891, 0.334], [3.822, 5.806, 8.632], [2.25, 10.271, 10.641], [2.419, 3.438, 4.045], [1.62, 10.801, 7.856], [5.794, 7.053, 10.963], [1.302, 8.087, 6.547], [4.28, 10.557, 7.184], [3.238, 1.132, 9.602], [5.922, 0.867, 8.389], [9.568, 4.92, 8.798], [5.164, 9.533, 4.575], [5.167, 1.141, 1.479], [6.64, 7.207, 4.696], [8.186, 2.722, 0.741]], "Ti": [[8.488, 1.18, 4.73], [1.995, 9.072, 0.528], [7.851, 4.467, 8.303], [4.798, 7.519, 4.654]]}}, "structure_relaxed_by_dft": {"cubic_cell_side_angstrom": 11.418, "positions_angstrom": {"Hf": [[5.861, 8.845, 11.282], [7.0, 10.869, 8.903], [9.589, 9.511, 11.207], [10.773, 8.364, 5.741], [3.472, 3.883, 5.678], [1.496, 3.767, 1.115], [3.522, 10.922, 8.781], [2.087, 6.156, 7.381]], "La": [[0.814, 8.744, 9.022], [3.572, 6.061, 11.043], [5.139, 1.994, 10.573], [7.337, 0.521, 1.79], [10.778, 0.279, 7.446], [7.377, 9.672, 5.125], [5.065, 0.874, 5.909], [1.255, 1.569, 4.621], [9.112, 1.863, 10.376], [7.035, 4.75, 4.741], [4.597, 3.416, 2.44], [10.501, 4.4, 6.271], [1.737, 2.89, 8.587], [9.794, 6.756, 2.84], [1.915, 6.101, 3.521], [7.182, 4.933, 0.308], [5.142, 7.826, 7.966], [0.904, 0.677, 0.141], [4.16, 10.609, 2.525], [9.837, 3.163, 2.45], [10.975, 5.612, 10.623], [10.782, 10.343, 2.959], [8.676, 7.576, 8.299], [2.46, 9.548, 5.621]], "O": [[10.187, 7.809, 10.029], [10.12, 2.153, 4.908], [0.141, 9.867, 11.012], [3.702, 8.38, 3.716], [6.934, 0.503, 10.67], [1.789, 4.477, 10.686], [4.297, 5.454, 4.318], [9.551, 0.005, 0.519], [2.95, 5.127, 1.682], [0.551, 5.278, 8.29], [9.373, 5.532, 0.907], [9.302, 8.694, 4.379], [7.596, 0.487, 6.23], [3.068, 0.063, 4.453], [9.303, 4.887, 4.151], [8.746, 11.365, 3.746], [5.267, 3.145, 5.172], [6.29, 9.777, 1.525], [11.386, 1.358, 9.466], [1.385, 7.363, 0.034], [2.931, 7.264, 8.908], [0.161, 10.412, 5.24], [1.615, 5.124, 5.645], [1.757, 10.113, 1.796], [9.817, 6.738, 6.432], [5.125, 9.74, 9.641], [0.278, 4.866, 2.428], [6.738, 5.968, 7.855], [3.688, 7.284, 6.21], [8.212, 3.693, 6.722], [4.966, 4.092, 0.122], [7.022, 3.308, 9.576], [10.257, 9.279, 7.502], [3.905, 8.527, 0.627], [7.06, 9.228, 7.564], [9.606, 8.728, 1.532], [0.326, 7.761, 3.941], [8.867, 0.133, 8.791], [7.564, 2.402, 3.716], [3.023, 2.131, 6.487], [2.54, 2.14, 1.122], [6.536, 4.929, 2.507], [0.079, 1.17, 2.588], [0.307, 2.434, 6.884], [7.717, 9.259, 10.28], [11.133, 3.023, 0.348], [3.43, 4.652, 7.598], [2.541, 10.001, 10.32], [2.586, 3.329, 3.893], [1.697, 10.66, 7.818], [5.91, 6.934, 10.767], [1.1, 7.862, 6.747], [4.218, 10.01, 7.028], [3.037, 1.243, 9.677], [5.374, 0.612, 8.362], [9.095, 5.099, 9.112], [5.821, 10.975, 4.092], [5.168, 1.267, 1.523], [6.386, 7.396, 5.097], [8.118, 2.705, 0.888]], "Ti": [[8.478, 1.386, 4.866], [2.106, 9.001, 0.402], [7.619, 4.428, 8.278], [4.667, 7.185, 4.666]]}}, "run_times": ["melt and quench on the learned potential PET-MAD-S 1.6 (with VASP's single points, to correct its pressure), 6 runs (96 to 99 atoms): 12,575 to 30,314 s each on 4 vCPUs (AMD EPYC).", "r²SCAN+rVV10 relaxation in VASP, 6 runs (96 to 99 atoms): 615 to 9,374 s each on 16 vCPUs (AMD EPYC).", "r²SCAN response to a field in VASP, 4 runs (96 to 99 atoms): 2,366 to 2,848 s each on 16 vCPUs (AMD EPYC).", "r²SCAN+rVV10 force constants in VASP, 4 runs (96 to 99 atoms): 557 to 1,408 s each on 16 vCPUs (AMD EPYC).", "r²SCAN+rVV10 elastic constants in VASP, 6 runs (96 to 99 atoms): 1,670 to 3,568 s each on 16 vCPUs (AMD EPYC, Intel Xeon).", "HSE06 levels in VASP, 4 runs (96 to 99 atoms): 329 to 550 s each on 16 vCPUs (AMD EPYC, Intel Xeon).", "r²SCAN optical spectrum in VASP, 4 runs (96 to 99 atoms): 922 to 1,952 s each on 16 vCPUs (AMD EPYC)."]}